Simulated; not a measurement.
{"formula": "C17H15BrF3NO3", "space_group": "P2_1", "property": "electric field gradients and quadrupole couplings", "method": {"name": "r²SCAN+rVV10", "program": "dft", "known_error": "In our tests on 74 crystals, 83 quadrupole couplings of various elements lay typically 10% from the measured ones, and within 25% four times in five, though small ones can be far off."}, "notes": ["The gradients are for atoms at rest. Vzz is the tensor's principal value of largest size. A coupling is the size of eQVzz/h, for the isotope's tabulated quadrupole moment Q (Stone, IAEA, INDC(NDS)-0833, 2021). A site's number counts its element's sites in the structure's order.", "Our tests had no ²H, and no ¹⁴N in a molecule. Where water or a CH₃, NH₃ or NH₄ group turns, a measured coupling is an average, and can be far smaller.", "The remaining notes are on the crystal's structure and ground state.", "In a crystal of molecules, the gap in r²SCAN+rVV10 was typically 35 to 45% narrower than by G₀W₀ in our tests."], "caution": "Some of these results are doubtful; see the notes after them.", "structure": {"cell": {"a": 8.863, "b": 9.477, "c": 10.338, "beta": 106.29}, "sites": [["C", "2a", 0.0273, 0, 0.2404], ["C", "2a", 0.0427, 0.6477, 0.7467], ["C", "2a", 0.082, 0.2548, 0.3166], ["C", "2a", 0.1015, 0.3746, 0.2448], ["C", "2a", 0.0998, 0.393, 0.8194], ["C", "2a", 0.1041, 0.2665, 0.7515], ["C", "2a", 0.1491, 0.0172, 0.1611], ["C", "2a", 0.1633, 0.6356, 0.666], ["C", "2a", 0.1779, 0.2366, 0.4479], ["C", "2a", 0.2165, 0.474, 0.3017], ["C", "2a", 0.2173, 0.4193, 0.9392], ["C", "2a", 0.2419, 0.8826, 0.1567], ["C", "2a", 0.2248, 0.1695, 0.7997], ["C", "2a", 0.292, 0.3355, 0.5069], ["C", "2a", 0.311, 0.4522, 0.432], ["C", "2a", 0.3373, 0.3224, -0.0116], ["C", "2a", 0.3426, 0.1978, 0.918], ["H", "2a", 0.0277, 0.391, 0.1429], ["H", "2a", 0.0124, 0.2455, 0.659], ["H", "2a", 0.0919, 0.9639, 0.3412], ["H", "2a", 0.1051, 0.6843, 0.8477], ["H", "2a", 0.1108, 0.6024, 0.5623], ["H", "2a", 0.1483, 0.109, -0.0085], ["H", "2a", 0.1658, 0.1437, 0.5055], ["H", "2a", 0.2148, 0.5162, 0.9942], ["H", "2a", 0.2375, 0.0941, 0.2143], ["H", "2a", 0.2318, 0.5664, 0.2452], ["H", "2a", 0.2608, 0.5671, 0.7161], ["H", "2a", 0.2282, 0.0721, 0.7455], ["H", "2a", 0.3662, 0.3208, 0.6087], ["H", "2a", 0.428, 0.3442, 0.0809], ["H", "2a", 0.4377, 0.1232, 0.9552], ["O", "2a", 0.0734, 0.0616, 0.0293], ["O", "2a", 0.186, 0.8474, 0.5567], ["O", "2a", 0.3251, 0.8221, 0.764], ["N", "2a", 0.2319, 0.779, 0.6607], ["Br", "2a", 0.4726, 0.5839, 0.5089], ["F", "2a", 0.1556, 0.7807, 0.0795], ["F", "2a", 0.3031, 0.8277, 0.2803], ["F", "2a", 0.3627, 0.91, 0.105]], "relaxed_in": "r²SCAN+rVV10", "starting_structure": "a measured one from the Crystallography Open Database"}, "values": {"sites": {"C1": {"Vzz_1e21_V_per_m2": -1.03, "asymmetry": 0.67}, "C2": {"Vzz_1e21_V_per_m2": -1.28, "asymmetry": 0.82}, "C3": {"Vzz_1e21_V_per_m2": 2.42, "asymmetry": 0.47}, "C4": {"Vzz_1e21_V_per_m2": 3.13, "asymmetry": 0.07}, "C5": {"Vzz_1e21_V_per_m2": 2.59, "asymmetry": 0.52}, "C6": {"Vzz_1e21_V_per_m2": 2.88, "asymmetry": 0.14}, "C7": {"Vzz_1e21_V_per_m2": 2.9, "asymmetry": 0.54}, "C8": {"Vzz_1e21_V_per_m2": 3.89, "asymmetry": 0.3}, "C9": {"Vzz_1e21_V_per_m2": 2.79, "asymmetry": 0.11}, "C10": {"Vzz_1e21_V_per_m2": 2.68, "asymmetry": 0.23}, "C11": {"Vzz_1e21_V_per_m2": 2.92, "asymmetry": 0.12}, "C12": {"Vzz_1e21_V_per_m2": -4.51, "asymmetry": 0.0}, "C13": {"Vzz_1e21_V_per_m2": 3.11, "asymmetry": 0.04}, "C14": {"Vzz_1e21_V_per_m2": 2.64, "asymmetry": 0.19}, "C15": {"Vzz_1e21_V_per_m2": -3.46, "asymmetry": 0.58}, "C16": {"Vzz_1e21_V_per_m2": 3.27, "asymmetry": 0.02}, "C17": {"Vzz_1e21_V_per_m2": 3.0, "asymmetry": 0.12}, "H1": {"Vzz_1e21_V_per_m2": 2.77, "asymmetry": 0.06, "isotope": "2H", "quadrupole_coupling_size_MHz": 0.191, "highest_NQR_line_MHz": 0.146}, "H2": {"Vzz_1e21_V_per_m2": 2.83, "asymmetry": 0.08, "isotope": "2H", "quadrupole_coupling_size_MHz": 0.195, "highest_NQR_line_MHz": 0.15}, "H3": {"Vzz_1e21_V_per_m2": 2.61, "asymmetry": 0.01, "isotope": "2H", "quadrupole_coupling_size_MHz": 0.18, "highest_NQR_line_MHz": 0.135}, "H4": {"Vzz_1e21_V_per_m2": 2.65, "asymmetry": 0.02, "isotope": "2H", "quadrupole_coupling_size_MHz": 0.183, "highest_NQR_line_MHz": 0.138}, "H5": {"Vzz_1e21_V_per_m2": 2.72, "asymmetry": 0.06, "isotope": "2H", "quadrupole_coupling_size_MHz": 0.188, "highest_NQR_line_MHz": 0.144}, "H6": {"Vzz_1e21_V_per_m2": 3.98, "asymmetry": 0.14, "isotope": "2H", "quadrupole_coupling_size_MHz": 0.275, "highest_NQR_line_MHz": 0.216}, "H7": {"Vzz_1e21_V_per_m2": 2.83, "asymmetry": 0.07, "isotope": "2H", "quadrupole_coupling_size_MHz": 0.196, "highest_NQR_line_MHz": 0.15}, "H8": {"Vzz_1e21_V_per_m2": 2.87, "asymmetry": 0.07, "isotope": "2H", "quadrupole_coupling_size_MHz": 0.198, "highest_NQR_line_MHz": 0.152}, "H9": {"Vzz_1e21_V_per_m2": 2.53, "asymmetry": 0.03, "isotope": "2H", "quadrupole_coupling_size_MHz": 0.175, "highest_NQR_line_MHz": 0.132}, "H10": {"Vzz_1e21_V_per_m2": 2.89, "asymmetry": 0.06, "isotope": "2H", "quadrupole_coupling_size_MHz": 0.2, "highest_NQR_line_MHz": 0.153}, "H11": {"Vzz_1e21_V_per_m2": 2.7, "asymmetry": 0.06, "isotope": "2H", "quadrupole_coupling_size_MHz": 0.187, "highest_NQR_line_MHz": 0.143}, "H12": {"Vzz_1e21_V_per_m2": 2.82, "asymmetry": 0.05, "isotope": "2H", "quadrupole_coupling_size_MHz": 0.195, "highest_NQR_line_MHz": 0.149}, "H13": {"Vzz_1e21_V_per_m2": 2.86, "asymmetry": 0.06, "isotope": "2H", "quadrupole_coupling_size_MHz": 0.198, "highest_NQR_line_MHz": 0.151}, "H14": {"Vzz_1e21_V_per_m2": 2.84, "asymmetry": 0.06, "isotope": "2H", "quadrupole_coupling_size_MHz": 0.196, "highest_NQR_line_MHz": 0.15}, "H15": {"Vzz_1e21_V_per_m2": 2.88, "asymmetry": 0.05, "isotope": "2H", "quadrupole_coupling_size_MHz": 0.199, "highest_NQR_line_MHz": 0.152}, "O1": {"Vzz_1e21_V_per_m2": -17.1, "asymmetry": 0.96, "isotope": "17O", "quadrupole_coupling_size_MHz": 10.6, "highest_NQR_line_MHz": 2.82}, "O2": {"Vzz_1e21_V_per_m2": -22.7, "asymmetry": 0.57, "isotope": "17O", "quadrupole_coupling_size_MHz": 14.1, "highest_NQR_line_MHz": 4.0}, "O3": {"Vzz_1e21_V_per_m2": -22.4, "asymmetry": 0.59, "isotope": "17O", "quadrupole_coupling_size_MHz": 13.9, "highest_NQR_line_MHz": 3.93}, "N": {"Vzz_1e21_V_per_m2": -3.07, "asymmetry": 0.08, "isotope": "14N", "quadrupole_coupling_size_MHz": 1.52, "highest_NQR_line_MHz": 1.17}, "Br": {"Vzz_1e21_V_per_m2": 74.1, "asymmetry": 0.12, "Vzz_axis": "towards a neighbouring C", "isotope": "79Br", "quadrupole_coupling_size_MHz": 553, "highest_NQR_line_MHz": 277}, "F1": {"Vzz_1e21_V_per_m2": 26.9, "asymmetry": 0.03}, "F2": {"Vzz_1e21_V_per_m2": 26.9, "asymmetry": 0.03}, "F3": {"Vzz_1e21_V_per_m2": 27.0, "asymmetry": 0.04}}}, "ground_state": {"method": "r²SCAN+rVV10", "program": "dft", "energy_above_hull_meV_per_atom": 338, "magnetic_order": "none"}, "notes_on_the_results": {"notes": ["Among the atoms of Br, Vzz lies along 2 different directions.", "By Löwdin's projections, Br's p orbital along the axis of Vzz holds 1.20 electrons, and the two across it 1.95 each on average. These counts move charge from anions to cations, so they compare only between sites with like neighbours, and to about 0.03 electron. In our tests such counts followed large changes of a gradient, but not always those of about 10%.", "Where the asymmetry is near 1, Vzz's sign and axis say little."]}, "run_times": {"this_property": ["r²SCAN+rVV10 single point with electric field gradients (80 atoms, 48 k-points): 59 s on 16 vCPUs (Intel Xeon).", "r²SCAN+rVV10 single point (80 atoms, 48 k-points): 1.9 min on 16 vCPUs (Intel Xeon).", "Together these used 47 vCPU-minutes."]}}